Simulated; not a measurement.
{"formula": "SrCuV2O7", "space_group": "Pnma", "property": "Bader charges", "method": {"name": "r²SCAN+U (U = 3 eV on Cu and 1 eV on V), with Bader's analysis of the density", "program": "our DFT code", "known_error": "In our tests on over 100 crystals, our DFT code's and VASP's mean charges of an element differed by 0.01 e in the median, and by about 0.3 e at most, in perchlorates, where our DFT code's match a calculation with all the electrons."}, "notes": ["Sites are numbered by element in the order of the structure's list, and are given only where an element's atoms differ by 0.05 e or more.", "A Bader charge is not an oxidation state: in a salt it's usually smaller, and in an alloy it also counts how the atoms share the space.", "Our own script averages the atoms' charges, and gives any maximum of the density on a bond between two like atoms of a non-metal or metalloid to those atoms.", "The remaining notes are on the crystal's structure and ground state.", "In our tests on ten oxides and oxychlorides of divalent Cu, the gap in r²SCAN with a U missed measured ones by 0.4 eV on average, and was from 1.0 too narrow to 0.4 too wide.", "r²SCAN+U can choose the wrong magnetic order, or give one to a crystal that really has none."], "caution": "The crystal's structure or ground state is in some doubt; see the notes after the results.", "structure": {"cell": {"a": 14.464, "b": 5.466, "c": 7.415}, "sites": [["Sr", "4c", 0.1996, 0.25, 0.1173], ["Cu", "4c", 0.1365, 0.25, 0.6106], ["V", "4c", 0.3882, 0.25, 0.8568], ["V", "4c", 0.4114, 0.25, 0.3863], ["O", "4c", 0.0248, 0.25, 0.134], ["O", "4c", 0.3698, 0.25, 0.6173], ["O", "4c", 0.4936, 0.25, 0.9277], ["O", "8d", 0.1413, 0.0003, 0.7961], ["O", "8d", 0.1719, 0.499, 0.4343]], "relaxed_in": "r²SCAN+U (U = 3 eV on Cu and 1 eV on V)", "starting_structure": "a measured one from the Crystallography Open Database"}, "values": {"mean_charges_e": {"Sr": 1.69, "Cu": 1.31, "V": 2.27, "O": -1.08}, "charges_of_unlike_sites_e": {"O1": -1.02, "O2": -1.19, "O3": -0.92, "O4": -1.09, "O5": -1.12}, "mean_basin_volumes_Å3": {"Sr": 16.9, "Cu": 9.8, "V": 7.5, "O": 15.0}}, "ground_state": {"method": "r²SCAN+U", "program": "our DFT code", "energy_above_hull_meV_per_atom": 8, "magnetic_order": "ferromagnetic", "kind_of_order_is_decided_in_this_method": false}, "notes_on_the_results": {"notes": ["The remaining notes are on the crystal's structure and ground state.", "The magnetic order is undecided, since the lowest states are too close to rank with confidence."]}, "run_times": {"this_property": ["Our DFT code, r²SCAN+U single point with Bader charges (44 atoms, 64 k-points, spin-polarised): 88 s on 16 vCPUs (AMD EPYC)."]}}